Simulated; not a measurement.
{"formula": "ZnTe", "crystal": "ZnTe", "space_group": "F-43m", "property": "how much a point defect lowers the lattice thermal conductivity", "of": {"defect": "Ge on Te's site", "site": "4c (0.25, 0.25, 0.25)", "charge": -2, "unpaired_electrons": 0, "guest's_distance_from_that_site_in_r²SCAN_Å": 0.01, "masses_amu": {"Ge": 72.6, "Te": 127.6}, "1e20_per_cm3_as_percent_of_the_atoms": 0.29}, "series": ["Defects on Te's site in ZnTe, at a charge of −2, as scatterers of heat", "Ge on Te's site in ZnTe, at each charge, as a scatterer of heat", "Ge on Te's site in different crystals, at a charge of −2, as a scatterer of heat"], "method": {"programs": "VASP 6.6.1 for the forces, phono3py 4.13 for three-phonon scattering and the Boltzmann equation, FourPhonon 1.3 for four-phonon scattering, and our own scripts for the sum over the three lowest branches, isotope scattering (by Tamura's formula), relaxations, force constants and T-matrix", "steps": ["The defect's spin and starting structure were taken from a separate search of ours in VASP, among several structures. By that search's energies in r²SCAN+rVV10, set against HSE06's band edges, this is its stable charge for Fermi levels from 1.24 to 2.32 eV above the valence-band top, in a gap of 2.32 eV.", "It was relaxed in r²SCAN in supercells of 64 and 216 sites, and from r²SCAN's structure in HSE06 and in PBEsol in 64, each at that method's own lattice constants, in a uniform background charge. Since one k-point can distort a defect in the small supercell, r²SCAN relaxed it there with 4 symmetric ones, and the force that one alone then leaves was taken out of the other two methods' relaxations. Its distances and stretching constants are given for the large supercell in r²SCAN, and for the small one in the other two.", "In each of those, force constants were calculated for the guest and its first neighbours, and for any far-moved or spin-bearing atoms and their neighbours, by moves of ±0.02 Å, with symmetry used for equivalent atoms. In r²SCAN's small supercell that was done for the nearest 17 atoms, out to about the second neighbours, and every method takes the outer ones' part from there. HSE06 and PBEsol take the change from the small supercell to the large one from r²SCAN. Further out, to about 12 Å, the change in the force constants comes from the defect's strain and the pure crystal's third-order constants.", "Each phonon's rate of scattering is the T-matrix's, which holds to all orders for one defect in an endless crystal (after Mingo and others, 2010). It's averaged over the defect's orientations, multiplied by the concentration, and added to the phonon's other rates. A rate that is given for a frequency is a weighted mean over the phonons within about 12% of it, each scaled to it as the fourth power (or within about 20% and as the square, for the pure crystal's). So near a sharp resonance it can be far from the rate at that very frequency. Mass and bonds interfere, so their separate parts don't add up to the whole. A resonance here is a frequency at which one scattering channel's phase shift rises through an odd multiple of π/2, where that channel scatters as strongly as it can. It may be sharp or very broad, and is counted only if the shift goes on by at least 0.1π before it falls back. The shifts are found with the crystal's spectrum smoothed over about 0.2% of its highest frequency, so a resonance that needs a sharper feature of that spectrum, such as a flat band's edge, isn't counted. In 200 tests on coarser grids of frequencies and wavevectors, 96% gave the same result within 3%. In the others the lowest resonance moved by up to 60%, or was found on only one grid.", "The pure crystal was relaxed in each method, at 0 K and with no thermal expansion. HSE06's was relaxed in r²SCAN with the hybrid's change in the forces and stress added, as found in a supercell of 64 atoms.", "Its harmonic force constants come from moving each atom by ±0.02 Å, in r²SCAN in a supercell of 216 atoms. HSE06's and PBEsol's are those, plus the method's own difference from r²SCAN in 64 atoms. Each supercell has one k-point, away from Γ, and a cutoff of 420 eV. The dipoles' long-range part has VASP's Born charges in PBEsol, and the electronic permittivity in r²SCAN from our DFT code. It's multiplied by 1.06 in HSE06 and 0.84 in PBEsol, as fitted to their distant force constants.", "Its third- and fourth-order constants were fitted to the forces in small, randomly shaken supercells, in r²SCAN and in PBEsol. HSE06 has no fit of its own. It takes r²SCAN's, with the third order multiplied by 0.99, the ratio of the two methods' cubic forces in one shaken supercell.", "The conductivity is the lattice's alone, with three-phonon, four-phonon and natural isotope scattering, and is a mean over directions unless one is named. Relaxation times were summed over a mesh of 29,791 wavevectors, except in the three lowest branches, which our own script summed over 6,000 distinct ones that crowd towards Γ. There the three- and four-phonon rates are interpolated, with the three-phonon ones near Γ calculated on meshes two and four times as fine. For longer waves than were calculated, both are taken to fall as the square of the frequency. What the full solution of the Boltzmann equation adds to the relaxation times' result was taken from a mesh of 9,261 wavevectors, and the tunnelling between branches was added."], "known_error": "This method missed our pass mark against measurements at 300 K. For 11 impurities that give few free carriers, r²SCAN's added thermal resistivity is typically off by a factor of 1.6, either way, where the mark was 1.5. The worst three are off by 2.5 to 3, and the conductivity itself typically by 22%. Of 21 pairs of their samples that differ clearly, 15 are in the right order. A twelfth impurity gave no result. It's much worse for dopants that give free carriers. For five in Si, 3C-SiC and GaN, the measured added resistivity is typically four times r²SCAN's, and can be far more, probably because the carriers' own scattering is left out. So these values aren't those of a crystal with that many free carriers. The change in the force constants is cut off beyond the nearest atoms, in every method alike. Against r²SCAN's own forces for a frozen sound wave, on ten dopants, that put the bonds' part of the scattering off by about 10% in the middle of the acoustic band, and by a typical factor of 1.5 (2.7 at worst) at the lowest frequencies tested, either way. Against published calculations of 12 defects, r²SCAN's added resistivity is within 40% for nine. For three shallow dopants it's about two to four times smaller than theirs, which we haven't explained."}, "results": {"r²SCAN": {"mean_conductivity_at_300_K_without_free_carriers_W_per_m_K": {"pure": 18.3, "1e17 per cm³": 18.2, "1e18 per cm³": 18.2, "1e19 per cm³": 17.8, "1e20 per cm³": 15.2, "1e21 per cm³": 7.97}, "defects_per_cm3_that_lower_it_by": {"a tenth": 5.1e+19, "half": 7e+20}, "with_1e20_defects_per_cm3": {"fall_at_300_K_percent": 17, "added_thermal_resistivity_at_300_K_m_K_per_kW": 11, "conductivity_at_300_K_with_part_of_the_scattering_W_per_m_K": {"the change of mass alone": 17.1, "the change of the bonds alone": 15.0}, "other_conductivities_W_per_m_K": {"at 200 K": {"pure": 29.7, "with_defects": 22.5}, "at 400 K": {"pure": 12.8, "with_defects": 11.2}, "at 600 K": {"pure": 7.64, "with_defects": 7.05}, "with boundaries that limit free paths to 20 nm, at 300 K": {"pure": 3.06, "with_defects": 2.66}, "with boundaries that limit free paths to 100 nm, at 300 K": {"pure": 6.65, "with_defects": 5.49}, "with boundaries that limit free paths to 1000 nm, at 300 K": {"pure": 13.0, "with_defects": 10.7}}, "below_which_half_of_the_heat_is_carried_by_relaxation_times_at_300_K": {"frequency_THz": {"pure": 1.0}, "free_path_nm": {"pure": 380}}, "mean_scattering_rates_of_phonons_at_300_K_per_ns": {"0.5 THz": {"by_the_defects": 0.044, "by_their_mass_alone": 0.016, "by_their_bonds_alone": 0.028, "in_the_pure_crystal": 3.7}, "1 THz": {"by_the_defects": 1.1, "by_their_mass_alone": 0.33, "by_their_bonds_alone": 1.3, "in_the_pure_crystal": 6.8}, "1.5 THz": {"by_the_defects": 37, "by_their_mass_alone": 3.1, "by_their_bonds_alone": 44, "in_the_pure_crystal": 49}, "2 THz": {"by_the_defects": 27, "by_their_mass_alone": 8.4, "by_their_bonds_alone": 36, "in_the_pure_crystal": 67}}}, "lowest_resonance": "none up to 2.9 THz, below which over 90% of the pure crystal's heat is carried", "the_guest's_neighbours": [{"to": "4 Zn", "distance_Å": 2.36, "stretching_constant_eV_per_Å2": 7.3}], "Te's_neighbours_in_the_pure_crystal": [{"to": "4 Zn", "distance_Å": 2.65, "stretching_constant_eV_per_Å2": 3.4}], "principal_stiffnesses_against_moving_that_atom_alone_eV_per_Å2": {"Ge": [11.3, 11.3, 11.3], "Te in the pure crystal": [7.6, 7.6, 7.6]}}, "HSE06": {"mean_conductivity_at_300_K_without_free_carriers_W_per_m_K": {"pure": 17.5, "1e17 per cm³": 17.5, "1e18 per cm³": 17.4, "1e19 per cm³": 17.0, "1e20 per cm³": 14.3, "1e21 per cm³": 7.31}, "defects_per_cm3_that_lower_it_by": {"a tenth": 4.6e+19, "half": 6.3e+20}, "with_1e20_defects_per_cm3": {"fall_at_300_K_percent": 18, "added_thermal_resistivity_at_300_K_m_K_per_kW": 13, "conductivity_at_300_K_with_part_of_the_scattering_W_per_m_K": {"the change of mass alone": 16.3, "the change of the bonds alone": 14.0}, "other_conductivities_W_per_m_K": {"at 200 K": {"pure": 28.4, "with_defects": 21.1}, "at 400 K": {"pure": 12.2, "with_defects": 10.5}, "at 600 K": {"pure": 7.27, "with_defects": 6.66}, "with boundaries that limit free paths to 20 nm, at 300 K": {"pure": 2.95, "with_defects": 2.52}, "with boundaries that limit free paths to 100 nm, at 300 K": {"pure": 6.41, "with_defects": 5.19}, "with boundaries that limit free paths to 1000 nm, at 300 K": {"pure": 12.5, "with_defects": 10.2}}, "below_which_half_of_the_heat_is_carried_by_relaxation_times_at_300_K": {"frequency_THz": {"pure": 1.0}, "free_path_nm": {"pure": 390}}, "mean_scattering_rates_of_phonons_at_300_K_per_ns": {"0.5 THz": {"by_the_defects": 0.049, "by_their_mass_alone": 0.017, "by_their_bonds_alone": 0.033, "in_the_pure_crystal": 3.7}, "1 THz": {"by_the_defects": 1.3, "by_their_mass_alone": 0.34, "by_their_bonds_alone": 1.7, "in_the_pure_crystal": 6.9}, "1.5 THz": {"by_the_defects": 44, "by_their_mass_alone": 3.2, "by_their_bonds_alone": 53, "in_the_pure_crystal": 51}, "2 THz": {"by_the_defects": 31, "by_their_mass_alone": 8.7, "by_their_bonds_alone": 42, "in_the_pure_crystal": 69}}}, "lowest_resonance": "none up to 2.8 THz, below which over 90% of the pure crystal's heat is carried", "the_guest's_neighbours": [{"to": "4 Zn", "distance_Å": 2.37, "stretching_constant_eV_per_Å2": 7.2}], "Te's_neighbours_in_the_pure_crystal": [{"to": "4 Zn", "distance_Å": 2.66, "stretching_constant_eV_per_Å2": 3.4}], "principal_stiffnesses_against_moving_that_atom_alone_eV_per_Å2": {"Ge": [11.1, 11.1, 11.1], "Te in the pure crystal": [7.5, 7.5, 7.5]}}, "PBEsol": {"mean_conductivity_at_300_K_without_free_carriers_W_per_m_K": {"pure": 21.6, "1e17 per cm³": 21.6, "1e18 per cm³": 21.5, "1e19 per cm³": 20.9, "1e20 per cm³": 16.9, "1e21 per cm³": 8.0}, "defects_per_cm3_that_lower_it_by": {"a tenth": 3.6e+19, "half": 4.8e+20}, "with_1e20_defects_per_cm3": {"fall_at_300_K_percent": 22, "added_thermal_resistivity_at_300_K_m_K_per_kW": 13, "conductivity_at_300_K_with_part_of_the_scattering_W_per_m_K": {"the change of mass alone": 20.0, "the change of the bonds alone": 16.8}, "other_conductivities_W_per_m_K": {"at 200 K": {"pure": 36.4, "with_defects": 25.1}, "at 400 K": {"pure": 14.7, "with_defects": 12.4}, "at 600 K": {"pure": 8.43, "with_defects": 7.62}, "with boundaries that limit free paths to 20 nm, at 300 K": {"pure": 2.9, "with_defects": 2.5}, "with boundaries that limit free paths to 100 nm, at 300 K": {"pure": 6.35, "with_defects": 5.17}, "with boundaries that limit free paths to 1000 nm, at 300 K": {"pure": 13.5, "with_defects": 10.8}}, "below_which_half_of_the_heat_is_carried_by_relaxation_times_at_300_K": {"frequency_THz": {"pure": 0.91}, "free_path_nm": {"pure": 560}}, "mean_scattering_rates_of_phonons_at_300_K_per_ns": {"0.5 THz": {"by_the_defects": 0.056, "by_their_mass_alone": 0.018, "by_their_bonds_alone": 0.039, "in_the_pure_crystal": 3.5}, "1 THz": {"by_the_defects": 2.1, "by_their_mass_alone": 0.39, "by_their_bonds_alone": 2.9, "in_the_pure_crystal": 6.1}, "1.5 THz": {"by_the_defects": 48, "by_their_mass_alone": 4.0, "by_their_bonds_alone": 62, "in_the_pure_crystal": 62}, "2 THz": {"by_the_defects": 33, "by_their_mass_alone": 7.9, "by_their_bonds_alone": 43, "in_the_pure_crystal": 83}}}, "lowest_resonance": "none up to 2.5 THz, below which over 90% of the pure crystal's heat is carried", "the_guest's_neighbours": [{"to": "4 Zn", "distance_Å": 2.36, "stretching_constant_eV_per_Å2": 7.2}], "Te's_neighbours_in_the_pure_crystal": [{"to": "4 Zn", "distance_Å": 2.63, "stretching_constant_eV_per_Å2": 3.7}], "principal_stiffnesses_against_moving_that_atom_alone_eV_per_Å2": {"Ge": [10.9, 10.9, 10.9], "Te in the pure crystal": [7.6, 7.6, 7.6]}}}, "agreement": "At 300 K, 1e20 of these defects per cm³ lower the mean conductivity by 17% in r²SCAN, 18% in HSE06 and 22% in PBEsol. So the methods agree closely on the added resistivity, whose largest value is 1.15 times the smallest. Beside that of the Te that it replaces, the guest's mean stiffness is 49% higher in r²SCAN, 48% higher in HSE06 and 43% higher in PBEsol. In every method the change of the bonds alone scatters more than that of mass. None of them has a resonance in the range that was searched.", "structure": {"host": {"cell_in_Å": {"r²SCAN": {"a": 6.114}, "HSE06": {"a": 6.138}, "PBEsol": {"a": 6.071}}, "sites_in_r²SCAN": [["Zn", "4a", 0.0, 0.0, 0.0], ["Te", "4c", 0.25, 0.25, 0.25]], "starting_structure": "a measured one from the Crystallography Open Database"}, "the_guest's_place_in_r²SCAN_as_fractions_of_the_cell": [0.249, 0.25, 0.25], "nearby_atoms_in_r²SCAN_in_Å_from_the_guest_with_x_along_a_and_y_in_the_plane_of_a_and_b": [["Ge", 0.0, 0.0, 0.0], ["Zn", -1.36, -1.36, -1.36], ["Zn", 1.36, 1.36, -1.36], ["Zn", 1.36, -1.36, 1.36], ["Zn", -1.36, 1.36, 1.36], ["Te", -3.04, -3.04, -0.02], ["Te", 0.02, -3.04, 3.04], ["Te", -3.04, 0.02, 3.04], ["Te", 3.05, 3.05, -0.02], ["Te", -3.04, -0.02, -3.05], ["Te", 0.02, 3.05, -3.05], ["Te", 3.05, -0.02, 3.04], ["Te", 3.05, -3.04, 0.02], ["Te", -0.02, -3.04, -3.05], ["Te", 3.04, 0.02, -3.05], ["Te", -3.04, 3.05, 0.02], ["Te", -0.02, 3.05, 3.04]]}, "notes": {"on all the methods": ["These values are for this defect alone, spread at random, with no clusters or precipitates. The higher concentrations may be far more than the crystal can dissolve.", "A charged defect comes with free carriers or with other defects that balance its charge, and their own scattering is left out, as is any heat that carriers conduct. For a shallow dopant, the free carriers can scatter more than the dopant does.", "The charge's pull on the ions is included only within the supercell. In 16 tests in r²SCAN, carrying it on to 11 Å by Coulomb's law typically raised the added resistivity by about 10% (from −4 to +21%), so it's probably a little low here, unless other charges screen that pull. The rates at the lowest frequencies typically rose by half, and at most nearly threefold, while some others fell. In 56 more tests it moved the lowest resonance by over 10% in about a tenth, and at most by a factor of two.", "Spin–orbit coupling is left out.", "In r²SCAN, the added resistivity at 1e20 per cm³ changes by 0.75% without the finest mesh of wavevectors, by relaxation times, and by 35% if the second neighbours' own force constants come from the strain alone. So the change in the bonds reaches far, and some of it probably lies beyond the atoms that were moved.", "The pure crystal's own force constants and scattering rates were calculated once beforehand, in 942 core-hours, which the runs below leave out.", "VASP prints its BRMIX warning once in a charged cell's first, rough run, since that starts from neutral atoms' density. That one is harmless."]}, "run_times": ["r²SCAN relaxation in VASP, 4 runs (64 to 216 atoms): 1,193 to 6,217 s each on 32 vCPUs (AMD EPYC).", "r²SCAN relaxation in VASP (64 atoms): 203 s on 16 vCPUs (Intel Xeon).", "r²SCAN force constants in VASP, 2 runs (64 atoms): 1,097 to 1,663 s each on 16 vCPUs (AMD EPYC).", "the change in the force constants, and the supercell's stability, 8 runs: 1 to 2 s each on 4 vCPUs (AMD EPYC).", "r²SCAN force constants in VASP, 2 runs (216 atoms): 9,118 to 13,973 s each on 32 vCPUs (AMD EPYC).", "the T-matrix, and the Boltzmann equation in phono3py, 3 runs: 309 to 429 s each on 16 vCPUs (AMD EPYC, Intel Xeon).", "the scattering's phase shifts, for any resonances, 3 runs: 76 to 97 s each on 16 vCPUs (AMD EPYC, Intel Xeon).", "HSE06 relaxation in VASP (64 atoms): 1,021 s on 32 vCPUs (AMD EPYC).", "HSE06 force constants in VASP, 2 runs (64 atoms): 1,867 to 2,043 s each on 32 vCPUs (AMD EPYC).", "PBEsol relaxation in VASP (64 atoms): 220 s on 16 vCPUs (Intel Xeon).", "PBEsol force constants in VASP (64 atoms): 806 s on 16 vCPUs (Intel Xeon)."]}